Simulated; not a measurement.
{"formula": "KFeSeS", "space_group": "C2", "property": "relaxed structure and formation energy", "method": {"name": "r²SCAN+rVV10", "program": "dft"}, "notes": ["A learned potential took the relaxation's first steps, and DFT finished it. No distortion of lower symmetry was looked for, except any that an order of spins or orbitals brings, so the crystal may be unstable against one.", "The hull is built from a list of measured and predicted phases of these elements, in the same method. Most of those were relaxed by a learned potential and then loosely by DFT, which in a few left the potential's cell as it was.", "In our tests the cohesive energies of 22 transition metals missed by 0.4 eV per atom on average, and a compound carries its elements' errors in proportion.", "A label such as K1 counts that element's sites, in the structure's order.", "Our list of phases has no other structure of this formula, so none was compared.", "The relaxed crystal is itself among the listed phases, one from the Materials Project.", "Without a U, the gap in r²SCAN+rVV10 of a compound with moments on an open d shell can be several times too narrow.", "r²SCAN+rVV10 can choose the wrong magnetic order, or give one to a crystal that really has none."], "structure": {"cell": {"a": 7.137, "b": 11.382, "c": 5.515, "beta": 113.65}, "sites": [["K", "2a", 0, 0, 0], ["K", "2b", 0, 0.28, 0.5], ["Fe", "2a", 0, 0.6421, 0], ["Fe", "2b", 0, 0.6496, 0.5], ["Se", "4c", 0.2063, 0.5268, 0.3624], ["S", "4c", 0.1923, 0.7521, 0.8565]], "relaxed_in": "r²SCAN+rVV10", "before_relaxation": {"source": "a calculated one from the Materials Project", "space_group": "C2", "cell": {"a": 7.182, "b": 11.696, "c": 5.484, "beta": 112.89}, "sites": [["K", "2a", 0, 0, 0], ["K", "2b", 0, 0.2806, 0.5], ["Fe", "2a", 0, 0.6452, 0], ["Fe", "2b", 0, 0.6475, 0.5], ["Se", "4c", 0.1999, 0.5307, 0.3529], ["S", "4c", 0.1806, 0.7503, 0.8432]]}}, "values": {"formation_energy_eV_per_atom": -0.968, "energy_above_hull_meV_per_atom": 3, "cohesive_energy_eV_per_atom": 3.87, "band_gap_eV": 1.13, "gap_is_direct": false, "least_direct_gap_eV": 1.29, "density_g_per_cm3": 3.33, "volume_Å3_per_atom": 25.65, "magnetic_order": "ferrimagnetic", "kind_of_order_is_decided_in_this_method": true, "net_moment_μB_per_formula_unit": 0.0, "dimensions_of_bonding": 3, "is_polar": true, "nearest_neighbours_Å": {"Fe–S": 2.22, "Fe–Se": 2.35, "K–Se": 3.31, "K–S": 3.36}, "neighbours": {"K1": "4 Se (2 at 3.31 and 2 at 3.44 Å) and 4 S (2 at 3.37 and 2 at 3.51 Å)", "K2": "4 S (2 at 3.36 and 2 at 3.50 Å) and 4 Se (2 at 3.40 and 2 at 3.46 Å)", "Fe1": "2 S at 2.22 Å, 2 Se at 2.35 Å and 2 Fe at 2.76 Å [FeS₂Se₂ tetrahedron, angles 106 to 112°]", "Fe2": "2 S at 2.22 Å, 2 Se at 2.36 Å and 2 Fe at 2.76 Å [FeS₂Se₂ tetrahedron, angles 106 to 117°]", "Se": "2 Fe at 2.35 and 2.36 Å (72° apart) and 4 K at 3.31 to 3.46 Å", "S": "2 Fe at 2.22 Å (77° apart) and 4 K at 3.36 to 3.51 Å"}, "shortest_distances_of_other_pairs_Å": {"K–Fe": 3.86}, "lowest_mixture_of_other_formulas": [{"formula": "KFeS2", "space_group": "C2/c", "share_of_atoms": 0.5, "formation_energy_eV_per_atom": -1.032, "structure_is_from": "the Materials Project"}, {"formula": "KFeSe2", "space_group": "C2/c", "share_of_atoms": 0.5, "formation_energy_eV_per_atom": -0.909, "structure_is_from": "the Materials Project"}], "energy_above_that_mixture_meV_per_atom": 3}, "notes_on_the_results": {"notes": ["Through its 2 Se and 2 S, each Fe shares edges with 2 Fe. That count leaves out K.", "The formation energy is relative to bcc K, ferromagnetic bcc Fe, trigonal Se and orthorhombic S₈.", "Its opposed Fe moments are equal, as in an antiferromagnet, and it counts as ferrimagnetic only because no symmetry relates their sites.", "The band gap runs from the top of the valence bands at a point near k = (0.07, 0, −0.48) in the spin of the negative moments to the bottom of the conduction bands at the zone-boundary point k = (0, 1, 0) in the other. The least direct gap within one spin lies at a point near k = (0.13, 0, −0.45). Here k is in the reciprocal axes of the conventional cell."], "on_the_method": {"known_error": "On compounds with a large volume per atom in our tests, it missed measured formation enthalpies by 0.06 eV per atom and volumes by 1.7% on average. Its competing phases and elements may have used any of our builds. Put on one zero, their energies agreed within 0.13 meV per atom in nine of ten, but about one magnetic run in fifty ended in another state."}}, "run_times": {"relaxation_and_ground_state": ["r²SCAN+rVV10 single point, 3 runs (8 atoms): from 19 s (216 k-points, light settings) to 52 s (48 k-points, spin-polarised) on 4 vCPUs, summing to 98 s.", "r²SCAN+rVV10 single point, 28 runs (spin-polarised): from 10 s (8 atoms, 216 k-points, light settings) to 69 s (16 atoms, 144 k-points, light settings) on 16 vCPUs, summing to 14 min.", "r²SCAN+rVV10 relaxation, 6 runs (spin-polarised): from 11 s (8 atoms, 48 k-points, 6 steps) to 67 s (16 atoms, 60 k-points, 9 steps) on 16 vCPUs, summing to 3.9 min.", "r²SCAN+rVV10 single point (8 atoms, 48 k-points, spin-polarised): 77 s on 4 vCPUs (Intel Xeon).", "r²SCAN+rVV10 single point with band energies, 4 runs (8 atoms, 192 k-points, spin-polarised): from 12 s (bands at 10 k-points) to 25 s (bands at 20 k-points) on 16 vCPUs, summing to 75 s.", "Together these used 5.3 vCPU-hours."]}}